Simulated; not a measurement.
{"formula": "ZrNiRhZn", "space_group": "F-43m", "property": "relaxed structure and formation energy", "method": {"name": "r²SCAN", "program": "dft", "known_error": "On alloys and other crystals with few anions or none in our tests, it missed measured formation enthalpies by 0.05 eV per atom and volumes by 1.5% on average. Its competing phases and elements may have used any of our builds. Put on one zero, their energies agreed within 0.13 meV per atom in nine of ten, but about one magnetic run in fifty ended in another state."}, "notes": ["A learned potential took the relaxation's first steps, and DFT finished it. No distortion of lower symmetry was looked for, except any that an order of spins or orbitals brings, so the crystal may be unstable against one.", "The hull is built from a list of measured and predicted phases of these elements, in the same method. Most of those were relaxed by a learned potential and then loosely by DFT, which in a few left the potential's cell as it was.", "In our tests the cohesive energies of 22 transition metals missed by 0.4 eV per atom on average, and a compound carries its elements' errors in proportion.", "The states at the Fermi level are averaged over about 0.1 eV.", "The formation energy is relative to ω-Zr (lower in r²SCAN than its usual form), ferromagnetic fcc Ni, fcc Rh and hcp Zn.", "Our list of phases has no other structure of this formula, so none was compared."], "structure": {"cell": {"a": 6.177}, "sites": [["Zr", "4a", 0, 0, 0], ["Ni", "4c", 0.25, 0.25, 0.25], ["Rh", "4d", 0.75, 0.75, 0.75], ["Zn", "4b", 0.5, 0.5, 0.5]], "relaxed_in": "r²SCAN", "before_relaxation": {"source": "a calculated one from the Open Quantum Materials Database", "space_group": "F-43m", "cell": {"a": 6.229}, "sites": [["Zr", "4a", 0, 0, 0], ["Ni", "4c", 0.25, 0.25, 0.25], ["Rh", "4d", 0.75, 0.75, 0.75], ["Zn", "4b", 0.5, 0.5, 0.5]]}}, "values": {"formation_energy_eV_per_atom": -0.562, "energy_above_hull_meV_per_atom": 79, "cohesive_energy_eV_per_atom": 4.88, "band_gap_eV": 0.0, "states_at_fermi_level_per_eV_per_atom": 0.7, "unenhanced_sommerfeld_coefficient_mJ_per_K2_per_mol_of_atoms": 1.65, "density_g_per_cm3": 8.97, "volume_Å3_per_atom": 14.73, "magnetic_order": "none", "dimensions_of_bonding": 3, "is_polar": false, "nearest_neighbours_Å": {"Ni–Zn": 2.67, "Zr–Ni": 2.67, "Zr–Rh": 2.67}, "neighbours": {"Zr": "4 Ni at 2.67 Å, 4 Rh at 2.67 Å and 6 Zn at 3.09 Å", "Ni": "4 Zn at 2.67 Å, 4 Zr at 2.67 Å and 6 Rh at 3.09 Å", "Rh": "4 Zr at 2.67 Å, 4 Zn at 2.67 Å and 6 Ni at 3.09 Å", "Zn": "4 Ni at 2.67 Å, 4 Rh at 2.67 Å and 6 Zr at 3.09 Å"}, "lowest_mixture_of_other_formulas": [{"formula": "ZrNi2Zn", "space_group": "P6_3/mmc", "share_of_atoms": 0.5, "formation_energy_eV_per_atom": -0.432, "structure_is_by_analogy": true}, {"formula": "ZrRh2Zn", "space_group": "Fm-3m", "share_of_atoms": 0.5, "formation_energy_eV_per_atom": -0.848, "structure_is_from": "the Materials Project"}], "energy_above_that_mixture_meV_per_atom": 79}, "notes_on_the_results": {"notes": ["Weak moments appear on a coarse mesh of k-points, but not on the finest."]}, "run_times": {"relaxation_and_ground_state": ["The learned potential PET-OMat, first guess at the structure, which DFT may not use (4 atoms): 6 s on 4 vCPUs (AMD EPYC).", "r²SCAN single point, 5 runs: from 4 s (4 atoms, 8×8×8 k-mesh, light settings) to 17 s (8 atoms, 256 k-points, spin-polarised, light settings) on 4 vCPUs (Intel Xeon), summing to 43 s.", "r²SCAN single point, 2 runs (8 atoms, 2,048 k-points, spin-polarised): 41 to 54 s each on 16 vCPUs (Intel Xeon).", "r²SCAN relaxation (4 atoms, 9×9×9 k-mesh, spin-polarised, 4 steps): 12 s on 4 vCPUs (Intel Xeon).", "r²SCAN relaxation, 4 runs (4 atoms, spin-polarised, 4 steps): from 13 s (15×15×15 k-mesh) to 28 s (16×16×16 k-mesh) on 16 vCPUs (Intel Xeon), summing to 77 s.", "r²SCAN single point (8 atoms, 256 k-points, spin-polarised, light settings): 39 s on 4 vCPUs (Intel Xeon).", "r²SCAN single point (16 atoms, 128 k-points, spin-polarised, light settings): 22 s on 16 vCPUs (AMD EPYC).", "r²SCAN single point with band energies (4 atoms, 9×9×9 k-mesh, bands at 132 k-points): 14 s on 4 vCPUs (Intel Xeon).", "Together these used 59 vCPU-minutes."]}}